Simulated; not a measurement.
{"formula": "Sr2InNbO6", "space_group": "P2_1/c", "property": "the electronic and static permittivities, Born charges and optical vibrations at Γ", "method": {"name": "the dielectric response, starting from the crystal as relaxed in revPBE+D3", "program": "our DFT code", "run_in": "revPBE+D3", "as_run": ["Our DFT code calculated the response to a field and the vibrations at Γ by perturbation theory in revPBE+D3, for the relaxed crystal."], "by_quantity": ["birefringence: revPBE+D3, of the electrons alone, at long wavelengths; in size", "refractive index: revPBE+D3, of the electrons alone, at long wavelengths"], "in_general": "Perturbation theory gives the electronic permittivity and, except in most magnets, the Born charges. Where it can't take the ground state's functional, another stands in. Harmonic vibrations give the ions' part. Against measurements, r²SCAN's electronic permittivity was typically 5% off (HSE06's 2%), at worst 31% high or 66% low, and the top frequency 3%. Across 120 crystals, r²SCAN's static permittivity was typically 4% off below 20, and 21% above. Our DFT code gives the electrons' response and force constants. A repeat uses VASP. Our own scripts take slopes where runs give only forces or Berry phases, impose symmetry and sum rules, find the modes, and apply Gonze and Lee's formulas."}, "notes": ["Our DFT code calculated the response to a field and the vibrations at Γ by perturbation theory in revPBE+D3, for the relaxed crystal."], "structure": {"cell": {"a": 5.742, "b": 5.791, "c": 9.967, "beta": 125.26}, "sites": [["Sr", "4e", 0.2428, 0.0332, 0.7495], ["In", "2a", 0, 0, 0], ["Nb", "2d", 0.5, 0, 0.5], ["O", "4e", 0.1863, 0.2027, 0.4625], ["O", "4e", 0.2589, 0.7235, 0.4596], ["O", "4e", 0.3354, 0.0182, 0.261]], "relaxed_in": "revPBE+D3", "starting_structure": "a measured one from the Crystallography Open Database"}, "values": {"electronic_permittivity": 4.69, "static_permittivity": 26.6, "refractive_index": 2.165, "birefringence": 0.011, "lowest_optical_vibration_at_Γ_in_cm⁻¹": 90, "highest_vibration_at_Γ_without_the_longitudinal_shift_in_cm⁻¹": 766, "highest_vibration_at_Γ_with_the_longitudinal_shift_in_cm⁻¹": 766}, "notes_on_the_results": {"notes": ["Electronic permittivity ε∞, with the ions held: 4.69 along b, and from 4.67 to 4.71 in the plane of a and c, with a mean of 4.69. Well below the gap and above the vibrations, the mean gives a refractive index of 2.165, and the birefringence is 0.011.", "Born charges in e, as means over directions: Sr +2.54, In +4.14, Nb +6.73, O1 −2.65 (principal values −4.26, −1.88 and −1.81), O2 −2.66 (principal values −4.33, −1.85 and −1.81), O3 −2.66 (principal values −4.29, −1.95 and −1.74).", "Static permittivity, with the ions free and the cell held: 27.7 along b, and from 24.1 to 27.9 in the plane of a and c, with a mean of 26.6. Of the 21.9 that the ions add to the mean, 3.26 comes from the vibration at 199 cm⁻¹ (kinetic energy 57% O and 39% In), 2.83 from that at 186 cm⁻¹ (53% O, 31% In and 12% Nb) and 2.48 from that at 193 cm⁻¹ (47% In and 46% O). The lowest vibration that adds 0.1 or more is at 96 cm⁻¹ (82% Sr), and adds 0.28. The polar vibrations' mean frequency, weighted by what each adds and taken over inverse squares, is 181 cm⁻¹.", "Optical vibrations at Γ, without the longitudinal shift, run from 90 to 766 cm⁻¹, and number 57. The lowest one's kinetic energy is 60% Sr, 14% Nb, 13% O and 13% In, and the highest one's 100% O. With the field that a long polar wave brings, the polar vibrations reach 708 cm⁻¹ at most, so the highest frequency is still the 766 of one that isn't polar."]}, "run_times": {"this_calculation": ["Our DFT code, revPBE+D3 DFPT Γ-point phonons, permittivity and Born charges with their ground state (20 atoms, 36 k-points, further k-points of its own for the field's response): 56 s on 16 vCPUs (Intel Xeon)."]}}